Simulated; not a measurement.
{"formula": "NaPb2NpO6", "space_group": "P2_1/c", "property": "spin–orbit splittings at the band edges", "method": {"name": "r²SCAN with spin–orbit coupling", "program": "dft", "known_error": "In our tests on 11 semiconductors with no atom heavier than tellurium, r²SCAN's split-off energies were typically 5% under the measured ones (in Carrier and Wei, arXiv:cond-mat/0403409), while its gaps are usually too narrow, and its spin splittings have had only one test against measurement (Sakano et al., arXiv:1205.3005)."}, "notes": ["The bands, and so the gap, were made self-consistent with spin–orbit coupling, with no atom moved.", "The crystal has an inversion, which with time reversal keeps every level twofold, so no band's spins are split.", "Coordinates of k are in the reciprocal axes of the conventional cell.", "The remaining notes are on the crystal's structure and ground state.", "Where empty 5f levels set the gap, that in r²SCAN can be far narrower than a hybrid functional's, and we haven't tested it against measurement.", "With spin–orbit coupling a gap in r²SCAN is usually too narrow, so it needn't be nearer the real one than the gap without."], "structure": {"cell": {"a": 5.829, "b": 6.143, "c": 10.459, "beta": 123.25}, "sites": [["Na", "2a", 0, 0, 0], ["Pb", "4e", 0.2516, 0.0594, 0.731], ["Np", "2d", 0.5, 0, 0.5], ["O", "4e", 0.1817, 0.1598, 0.4828], ["O", "4e", 0.2946, 0.7361, 0.4502], ["O", "4e", 0.3621, 0.0548, 0.2648]], "relaxed_in": "r²SCAN", "starting_structure": "a calculated one from the Alexandria database"}, "values": {"r²SCAN_gap_without_the_coupling_eV": 1.01, "r²SCAN_gap_with_the_coupling_eV": 0.82, "valence_top_at": "zone-boundary point k = (0.5, 0.5, −0.5)", "conduction_bottom_at": "near k = (0.23, 0.5, 0.06)", "valence_spin_splitting_meV": 0, "valence_spin_splitting_coefficient_α_eV_Å": 0, "conduction_spin_splitting_meV": 0, "conduction_spin_splitting_coefficient_α_eV_Å": 0}, "ground_state": {"method": "r²SCAN", "program": "dft", "energy_above_hull_meV_per_atom": 63, "magnetic_order": "none"}, "notes_on_the_results": {"notes": ["Without the coupling, neither edge is a threefold level that lies clear of the other bands, so no split-off energy is given."]}, "run_times": {"this_property": ["r²SCAN+SOC single point with band energies (20 atoms, 36 k-points, with a search for the band edges over many further k-points): 15 min on 16 vCPUs (Intel Xeon)."]}}